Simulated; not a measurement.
{"material": "amorphous Fe₅₀Co₃₁B₁₀W₉", "nominal_atomic_percent": {"B": 10.0, "Co": 31.0, "Fe": 50.0, "W": 9.0}, "how_its_cells_were_made": "The learned potential PET-OMat-S 1.0 cooled 4 melts of about 100 atoms (starting temperature 3500 to 3800 K) at 95 to 110 K/ps, with its pressure corrected to DFT's, to 45% of their starting temperature, and then to 300 K in a few ps. VASP, in r²SCAN at one k-point, with collinear spin from a ferromagnetic start, then relaxed each glass's atoms and volume at 0 K. So fast a quench leaves more disorder than a real glass has, and the composition may really crystallise or unmix.", "cell": "Number 1 of 4. One cell's values scatter about the glass's.", "atoms_in_the_cell": {"B": 10, "Co": 30, "Fe": 49, "W": 9}, "structure": {"method": "A learned potential's quench, relaxed in r²SCAN by VASP.", "cubic_cell_side_angstrom": 10.361, "positions_angstrom": {"B": [[7.48, 8.74, 4.12], [4.27, 0.33, 0.18], [0.47, 0.49, 5.23], [2.24, 4.15, 4.07], [2.75, 7.03, 3.17], [5.46, 5.34, 6.26], [8.55, 4.89, 5.42], [1.4, 0.88, 1.64], [5.45, 7.04, 6.34], [7.12, 1.91, 6.28]], "Co": [[8.16, 8.91, 6.01], [3.38, 10.28, 8.72], [5.65, 0.93, 2.94], [10.12, 4.82, 0.49], [4.07, 5.59, 0.12], [8.3, 5.26, 3.46], [8.8, 0.81, 6.32], [4.2, 0.22, 4.81], [6.07, 6.91, 0.14], [0.06, 4.03, 4.67], [8.32, 1.37, 2.36], [1.96, 4.03, 6.5], [7.35, 9.7, 2.35], [4.26, 3.33, 0.89], [9.85, 8.6, 9.56], [9.82, 7.12, 0.97], [8.21, 6.45, 9.28], [2.86, 8.18, 5.04], [9.25, 10.07, 4.01], [3.52, 6.12, 6.61], [3.08, 5.18, 2.4], [7.04, 0.37, 4.67], [0.91, 3.88, 8.71], [4.2, 7.24, 1.69], [1.74, 10.15, 3.6], [9.76, 6.56, 5.08], [8.38, 0.41, 0.08], [2.02, 4.5, 0.29], [0.32, 6.31, 9.09], [5.29, 9.34, 1.27]], "Fe": [[8.49, 3.35, 6.74], [4.01, 4.05, 5.54], [4.83, 1.81, 9.06], [8.24, 9.83, 8.33], [5.65, 8.72, 5.14], [1.8, 1.79, 8.15], [1.9, 7.01, 0.8], [9.42, 3.57, 2.41], [1.44, 7.34, 6.89], [0.3, 2.36, 0.4], [3.95, 8.97, 3.16], [0.17, 1.61, 3.33], [7.22, 1.84, 8.58], [2.69, 1.79, 0.06], [7.78, 8.41, 0.45], [5.58, 5.2, 2.04], [5.23, 6.08, 8.32], [0.96, 7.99, 3.1], [6.11, 1.4, 0.71], [3.47, 1.07, 2.29], [8.9, 4.24, 8.86], [0.84, 0.21, 9.88], [2.6, 6.24, 8.74], [0.27, 8.71, 5.31], [6.52, 4.35, 4.75], [5.5, 2.19, 5.0], [4.12, 8.06, 9.75], [1.76, 3.08, 2.26], [4.27, 3.36, 3.27], [10.25, 5.14, 6.91], [1.78, 8.54, 8.92], [8.34, 2.56, 4.47], [9.67, 1.76, 8.59], [6.64, 8.01, 7.87], [0.28, 2.29, 6.33], [8.88, 7.65, 3.01], [5.9, 3.46, 7.25], [7.92, 5.6, 1.21], [2.6, 9.51, 0.97], [6.0, 9.83, 9.44], [7.25, 6.79, 5.12], [4.13, 8.4, 7.28], [0.14, 9.97, 7.45], [7.41, 5.52, 7.16], [6.46, 7.45, 2.63], [1.86, 5.97, 4.91], [6.74, 3.23, 2.52], [3.81, 1.92, 6.85], [9.31, 7.52, 7.41]], "W": [[2.3, 2.04, 4.77], [6.17, 4.12, 9.82], [3.61, 3.9, 8.51], [10.07, 9.75, 1.64], [0.62, 5.58, 2.75], [5.79, 0.3, 7.01], [2.31, 10.17, 6.37], [4.63, 6.28, 4.26], [8.21, 2.89, 0.37]]}}, "density": {"method": "The volume that VASP's r²SCAN gave after the learned potential's quench.", "known_error": "Against 31 measured amorphous metals it was 3% high on average, and its root-mean-square error in a change was 9%.", "g_per_cm3": 9.36}}